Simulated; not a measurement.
{"formula": "Ir4InSn6", "space_group": "I-42m", "property": "electric field gradients and quadrupole couplings", "method": {"name": "r²SCAN", "program": "dft", "known_error": "These runs use's own PAW data, which differ from the ground state's."}, "notes": ["The gradients are for atoms at rest. Vzz is the tensor's principal value of largest size. A coupling is the size of eQVzz/h, for the isotope's tabulated quadrupole moment Q (Stone, IAEA, INDC(NDS)-0833, 2021). A site's number counts its element's sites in the structure's order.", "Spin–orbit coupling is left out, which can move the gradients at and beside Ir, In and Sn. In our tests it moved some heavy elements' by next to nothing, and Bi's in Bi₂Se₃ by over half."], "caution": "Some of these results are doubtful; see the notes after them.", "values": {"sites": {"Ir": {"Vzz_1e21_V_per_m2": -4.42, "asymmetry": 0.92, "Vzz_axis": "along c (towards a neighbouring Sn)", "isotope": "191Ir", "quadrupole_coupling_size_MHz": 87.3, "highest_NQR_line_MHz": 49.4}, "In": {"Vzz_1e21_V_per_m2": 9.1, "asymmetry": 0.0, "isotope": "115In", "quadrupole_coupling_size_MHz": 170, "highest_NQR_line_MHz": 28.3}, "Sn1": {"Vzz_1e21_V_per_m2": 27.9, "asymmetry": 0.97}, "Sn2": {"Vzz_1e21_V_per_m2": -24.1, "asymmetry": 0.2}}}, "structure": {"cell": {"a": 6.956, "c": 9.723}, "sites": [["Ir", "8i", 0.1907, 0.1907, 0.4231], ["In", "2a", 0, 0, 0], ["Sn", "4c", 0, 0.5, 0], ["Sn", "8i", 0.1559, 0.1559, 0.7056]], "relaxed_in": "r²SCAN", "starting_structure": "a calculated one from the Alexandria database"}, "ground_state": {"method": "r²SCAN", "program": "dft", "energy_above_hull_meV_per_atom": 80, "magnetic_order": "none"}, "notes_on_the_results": {"notes": ["By Löwdin's projections in the DFT code, Ir's d orbitals hold 8.23 electrons, and dxy + dx²−y² − (dxz + dyz)/2 − dz² is +0.03, with z along the axis of Vzz. These counts move charge from anions to cations, so they compare only between sites with like neighbours, and to about 0.03 electron. A positive imbalance makes Vzz more positive, but uneven p orbitals, which aren't counted, often outweigh it.", "The gradient at Ir is less sure than the known error says.", "At In, Sn1 and Sn2, a coarser mesh of k-points may change the gradient by up to a quarter, or by 0.04 × 10²¹ V/m² where it is small.", "Where the asymmetry is near 1, Vzz's sign and axis say little."]}, "run_times": {"this_property": ["r²SCAN single point with electric field gradients (11 atoms, 9×9×9 k-mesh): 1.9 min on 4 vCPUs (Intel Xeon).", "r²SCAN single point with electric field gradients on a coarser k-mesh as a check (11 atoms, 7×7×7 k-mesh): 30 s on 4 vCPUs (Intel Xeon).", "r²SCAN single point (11 atoms, 7×7×7 k-mesh): 42 s on 4 vCPUs (Intel Xeon).", "Together these used 12 vCPU-minutes."]}}